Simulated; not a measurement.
{"material": "amorphous Nb₀.₉Hf₀.₁O₂.₄₅ on GaN", "family": "amorphous insulators on GaN and silicon carbide", "design": {"channel": "GaN", "host": "Nb", "guest": "Hf", "share": 0.1, "nitrogen": 0}, "what": "one periodic stack of amorphous Nb₀.₉Hf₀.₁O₂.₄₅ and GaN(0001), with two interfaces", "formula": "Ga120Hf3Nb28H18N120O85", "method": "Quenched from the melt with the learned potential PET-MAD, and partly relaxed in r²SCAN with the channel's inner planes held. The barriers use this stack's line-up, HSE06 edges for the channel, and dielectric-dependent PBE0 edges for the vibrating glass. The channel is two mirrored halves, whose backs are capped with hydrogen and face each other across a gap.", "check_against_measurements": {"summary": "Barriers for holes were compared with 18 photoemission values from three groups, mostly of simple oxides on GaN. A change of insulator within one group's values was 0.63 eV off, against 1.03 eV for predicting no change, but among the metal oxides alone it was hardly better than predicting no change. Barriers for electrons failed the same check (1.6 eV off, no better than no change), and oxynitrides, the interface's own dipole and the other properties are unchecked.", "properties": {"barrier for holes": {"bar": "missed, with an error in a change of 0.63 eV, where 0.5 was allowed and predicting no change gives 1.03", "least_change_taken_as_resolved": "0.65 eV"}}, "failed": {"barrier for electrons": "an error in a change of 1.63 eV, against a bar of 0.50 and 1.60 for predicting no change"}}, "known_limit": "Against 12 measured cases on GaN and SiC, ten of this method's conduction edges were within about 0.8 eV, as often high as low. MgO's was about 3 eV too low, and that of an oxide of Al and Ti 1.5 eV too high. So a change in the barrier for electrons between insulators was no better than predicting none.", "caveats": ["By our own rule, a cell is partly crystallised if its cations' strongest Bragg peak is over half a perfect crystal's. Glassy ones have 0.15 to 0.4 of it, and some lie between.", "The hybrid's gaps of these glasses can miss those of real films by about 2 eV either way. Silica's is 9.9 eV against a measured 8.9 (Afanas'ev and Stesmans, 2000), and MgO's barriers on GaN are 2.3 eV for holes and 0.1 for electrons, against a measured 1.2 and 2.8 (Supardan and colleagues, 2019)."], "quench_ps": 13.8, "partly_crystallised": false, "strongest_bragg_peak_of_the_cations": 0.406, "barriers_ev": {"electrons": 0.666, "holes": 1.534}, "r2scan_gap_at_one_k_point_ev": 2.389, "largest_force_left_ev_angstrom": 0.355, "structure_from_learned_potential": {"lattice_angstrom": [[9.567, 5.524, 0.0], [-9.567, 5.524, 0.0], [0.0, 0.0, 50.935]], "sites_fractional": [["Ga", 0.0005, 0.5038, 0.5504], ["Ga", 0.1702, 0.8365, 0.5521], ["Ga", 0.9984, 0.0005, 0.5505], ["Ga", 0.1667, 0.3345, 0.5506], ["Ga", 0.3339, 0.6677, 0.5507], ["Ga", 0.3345, 0.1687, 0.5505], ["Ga", 0.4991, 0.5028, 0.5512], ["Ga", 0.666, 0.8352, 0.5499], ["Ga", 0.4992, 0.0005, 0.5508], ["Ga", 0.6688, 0.3366, 0.5498], ["Ga", 0.8313, 0.6676, 0.5504], ["Ga", 0.8325, 0.1659, 0.5515], ["N", 0.168, 0.6693, 0.5385], ["N", 0.3339, 0.0009, 0.5379], ["N", 0.1659, 0.1665, 0.5385], ["N", 0.3335, 0.5018, 0.5377], ["N", 0.4994, 0.8346, 0.538], ["N", 0.5015, 0.3373, 0.5386], ["N", 0.666, 0.6685, 0.538], ["N", 0.8327, 0.0009, 0.5376], ["N", 0.6663, 0.1672, 0.5388], ["N", 0.8351, 0.5038, 0.5374], ["N", 0.0016, 0.8337, 0.5393], ["N", 0.9979, 0.3346, 0.539], ["Ga", 0.1671, 0.6674, 0.5001], ["Ga", 0.3333, 0.9996, 0.5], ["Ga", 0.1666, 0.1666, 0.5001], ["Ga", 0.3337, 0.5005, 0.4998], ["Ga", 0.4997, 0.8334, 0.4999], ["Ga", 0.5002, 0.3342, 0.5001], ["Ga", 0.6664, 0.6667, 0.4998], ["Ga", 0.8332, 0.0001, 0.4997], ["Ga", 0.6667, 0.1663, 0.5002], ["Ga", 0.8339, 0.5008, 0.4996], ["Ga", 0.0006, 0.8333, 0.5004], ["Ga", 0.9996, 0.3334, 0.5003], ["N", 0.0, 0.5, 0.4873], ["N", 0.1667, 0.8333, 0.4873], ["N", 0.0, 0.0, 0.4873], ["N", 0.1667, 0.3333, 0.4873], ["N", 0.3333, 0.6667, 0.4873], ["N", 0.3333, 0.1667, 0.4873], ["N", 0.5, 0.5, 0.4873], ["N", 0.6667, 0.8333, 0.4873], ["N", 0.5, 0.0, 0.4873], ["N", 0.6667, 0.3333, 0.4873], ["N", 0.8333, 0.6667, 0.4873], ["N", 0.8333, 0.1667, 0.4873], ["Ga", 0.0, 0.5, 0.4489], ["Ga", 0.1667, 0.8333, 0.4489], ["Ga", 0.0, 0.0, 0.4489], ["Ga", 0.1667, 0.3333, 0.4489], ["Ga", 0.3333, 0.6667, 0.4489], ["Ga", 0.3333, 0.1667, 0.4489], ["Ga", 0.5, 0.5, 0.4489], ["Ga", 0.6667, 0.8333, 0.4489], ["Ga", 0.5, 0.0, 0.4489], ["Ga", 0.6667, 0.3333, 0.4489], ["Ga", 0.8333, 0.6667, 0.4489], ["Ga", 0.8333, 0.1667, 0.4489], ["N", 0.1667, 0.6667, 0.4363], ["N", 0.3333, 1.0, 0.4363], ["N", 0.1667, 0.1667, 0.4363], ["N", 0.3333, 0.5, 0.4363], ["N", 0.5, 0.8333, 0.4363], ["N", 0.5, 0.3333, 0.4363], ["N", 0.6667, 0.6667, 0.4363], ["N", 0.8333, 1.0, 0.4363], ["N", 0.6667, 0.1667, 0.4363], ["N", 0.8333, 0.5, 0.4363], ["N", 0.0, 0.8333, 0.4363], ["N", 1.0, 0.3333, 0.4363], ["Ga", 0.1667, 0.6667, 0.3979], ["Ga", 0.3333, 1.0, 0.3979], ["Ga", 0.1667, 0.1667, 0.3979], ["Ga", 0.3333, 0.5, 0.3979], ["Ga", 0.5, 0.8333, 0.3979], ["Ga", 0.5, 0.3333, 0.3979], ["Ga", 0.6667, 0.6667, 0.3979], ["Ga", 0.8333, 1.0, 0.3979], ["Ga", 0.6667, 0.1667, 0.3979], ["Ga", 0.8333, 0.5, 0.3979], ["Ga", 0.0, 0.8333, 0.3979], ["Ga", 1.0, 0.3333, 0.3979], ["N", 0.0, 0.5, 0.3853], ["N", 0.1667, 0.8333, 0.3853], ["N", 0.0, 0.0, 0.3853], ["N", 0.1667, 0.3333, 0.3853], ["N", 0.3333, 0.6667, 0.3853], ["N", 0.3333, 0.1667, 0.3853], ["N", 0.5, 0.5, 0.3853], ["N", 0.6667, 0.8333, 0.3853], ["N", 0.5, 0.0, 0.3853], ["N", 0.6667, 0.3333, 0.3853], ["N", 0.8333, 0.6667, 0.3853], ["N", 0.8333, 0.1667, 0.3853], ["Ga", 0.0, 0.5, 0.3469], ["Ga", 0.1667, 0.8333, 0.3469], ["Ga", 0.0, 0.0, 0.3469], ["Ga", 0.1667, 0.3333, 0.3469], ["Ga", 0.3333, 0.6667, 0.3469], ["Ga", 0.3333, 0.1667, 0.3469], ["Ga", 0.5, 0.5, 0.3469], ["Ga", 0.6667, 0.8333, 0.3469], ["Ga", 0.5, 0.0, 0.3469], ["Ga", 0.6667, 0.3333, 0.3469], ["Ga", 0.8333, 0.6667, 0.3469], ["Ga", 0.8333, 0.1667, 0.3469], ["N", 0.1667, 0.6667, 0.3343], ["N", 0.3333, 1.0, 0.3343], ["N", 0.1667, 0.1667, 0.3343], ["N", 0.3333, 0.5, 0.3343], ["N", 0.5, 0.8333, 0.3343], ["N", 0.5, 0.3333, 0.3343], ["N", 0.6667, 0.6667, 0.3343], ["N", 0.8333, 1.0, 0.3343], ["N", 0.6667, 0.1667, 0.3343], ["N", 0.8333, 0.5, 0.3343], ["N", 0.0, 0.8333, 0.3343], ["N", 1.0, 0.3333, 0.3343], ["H", 0.3333, 1.0, 0.3143], ["H", 0.1667, 0.1667, 0.3143], ["H", 0.3333, 0.5, 0.3143], ["H", 0.5, 0.8333, 0.3143], ["H", 0.6667, 0.6667, 0.3143], ["H", 0.6667, 0.1667, 0.3143], ["H", 0.8333, 0.5, 0.3143], ["H", 0.0, 0.8333, 0.3143], ["H", 1.0, 0.3333, 0.3143], ["Ga", 0.0031, 0.5041, 0.9994], ["Ga", 0.1679, 0.8331, 0.0021], ["Ga", 0.0012, 0.9977, 0.9989], ["Ga", 0.1656, 0.3365, 0.999], ["Ga", 0.3323, 0.6662, 0.0005], ["Ga", 0.3343, 0.1672, 0.9989], ["Ga", 0.4975, 0.5003, 0.0007], ["Ga", 0.665, 0.8339, 0.0006], ["Ga", 0.5014, 0.9983, 0.0007], ["Ga", 0.6683, 0.3351, 0.0013], ["Ga", 0.8353, 0.6685, 0.9993], ["Ga", 0.8368, 0.1728, 0.9997], ["N", 0.1673, 0.6662, 0.0137], ["N", 0.3359, 0.0028, 0.0126], ["N", 0.1676, 0.1685, 0.0108], ["N", 0.3314, 0.4996, 0.0133], ["N", 0.498, 0.833, 0.0134], ["N", 0.4996, 0.3341, 0.0125], ["N", 0.667, 0.6668, 0.012], ["N", 0.8356, 0.0029, 0.0113], ["N", 0.6675, 0.1665, 0.0128], ["N", 0.8346, 0.5016, 0.0121], ["N", 0.0005, 0.8336, 0.0133], ["N", 0.002, 0.3371, 0.013], ["Ga", 0.1667, 0.666, 0.0513], ["Ga", 0.334, 0.0007, 0.0509], ["Ga", 0.1669, 0.1672, 0.05], ["Ga", 0.3325, 0.4998, 0.0511], ["Ga", 0.4993, 0.833, 0.0513], ["Ga", 0.4995, 0.3332, 0.0508], ["Ga", 0.6669, 0.6665, 0.0506], ["Ga", 0.8341, 0.0009, 0.0503], ["Ga", 0.6671, 0.1664, 0.051], ["Ga", 0.8343, 0.5007, 0.0506], ["Ga", 0.9998, 0.8334, 0.0511], ["Ga", 0.0008, 0.3343, 0.0508], ["N", 0.0, 0.5, 0.0636], ["N", 0.1667, 0.8333, 0.0636], ["N", 0.0, 0.0, 0.0636], ["N", 0.1667, 0.3333, 0.0636], ["N", 0.3333, 0.6667, 0.0636], ["N", 0.3333, 0.1667, 0.0636], ["N", 0.5, 0.5, 0.0636], ["N", 0.6667, 0.8333, 0.0636], ["N", 0.5, 0.0, 0.0636], ["N", 0.6667, 0.3333, 0.0636], ["N", 0.8333, 0.6667, 0.0636], ["N", 0.8333, 0.1667, 0.0636], ["Ga", 0.0, 0.5, 0.102], ["Ga", 0.1667, 0.8333, 0.102], ["Ga", 0.0, 0.0, 0.102], ["Ga", 0.1667, 0.3333, 0.102], ["Ga", 0.3333, 0.6667, 0.102], ["Ga", 0.3333, 0.1667, 0.102], ["Ga", 0.5, 0.5, 0.102], ["Ga", 0.6667, 0.8333, 0.102], ["Ga", 0.5, 0.0, 0.102], ["Ga", 0.6667, 0.3333, 0.102], ["Ga", 0.8333, 0.6667, 0.102], ["Ga", 0.8333, 0.1667, 0.102], ["N", 0.1667, 0.6667, 0.1145], ["N", 0.3333, 1.0, 0.1145], ["N", 0.1667, 0.1667, 0.1145], ["N", 0.3333, 0.5, 0.1145], ["N", 0.5, 0.8333, 0.1145], ["N", 0.5, 0.3333, 0.1145], ["N", 0.6667, 0.6667, 0.1145], ["N", 0.8333, 1.0, 0.1145], ["N", 0.6667, 0.1667, 0.1145], ["N", 0.8333, 0.5, 0.1145], ["N", 0.0, 0.8333, 0.1145], ["N", 1.0, 0.3333, 0.1145], ["Ga", 0.1667, 0.6667, 0.153], ["Ga", 0.3333, 1.0, 0.153], ["Ga", 0.1667, 0.1667, 0.153], ["Ga", 0.3333, 0.5, 0.153], ["Ga", 0.5, 0.8333, 0.153], ["Ga", 0.5, 0.3333, 0.153], ["Ga", 0.6667, 0.6667, 0.153], ["Ga", 0.8333, 1.0, 0.153], ["Ga", 0.6667, 0.1667, 0.153], ["Ga", 0.8333, 0.5, 0.153], ["Ga", 0.0, 0.8333, 0.153], ["Ga", 1.0, 0.3333, 0.153], ["N", 0.0, 0.5, 0.1655], ["N", 0.1667, 0.8333, 0.1655], ["N", 0.0, 0.0, 0.1655], ["N", 0.1667, 0.3333, 0.1655], ["N", 0.3333, 0.6667, 0.1655], ["N", 0.3333, 0.1667, 0.1655], ["N", 0.5, 0.5, 0.1655], ["N", 0.6667, 0.8333, 0.1655], ["N", 0.5, 0.0, 0.1655], ["N", 0.6667, 0.3333, 0.1655], ["N", 0.8333, 0.6667, 0.1655], ["N", 0.8333, 0.1667, 0.1655], ["Ga", 0.0, 0.5, 0.204], ["Ga", 0.1667, 0.8333, 0.204], ["Ga", 0.0, 0.0, 0.204], ["Ga", 0.1667, 0.3333, 0.204], ["Ga", 0.3333, 0.6667, 0.204], ["Ga", 0.3333, 0.1667, 0.204], ["Ga", 0.5, 0.5, 0.204], ["Ga", 0.6667, 0.8333, 0.204], ["Ga", 0.5, 0.0, 0.204], ["Ga", 0.6667, 0.3333, 0.204], ["Ga", 0.8333, 0.6667, 0.204], ["Ga", 0.8333, 0.1667, 0.204], ["N", 0.1667, 0.6667, 0.2165], ["N", 0.3333, 1.0, 0.2165], ["N", 0.1667, 0.1667, 0.2165], ["N", 0.3333, 0.5, 0.2165], ["N", 0.5, 0.8333, 0.2165], ["N", 0.5, 0.3333, 0.2165], ["N", 0.6667, 0.6667, 0.2165], ["N", 0.8333, 1.0, 0.2165], ["N", 0.6667, 0.1667, 0.2165], ["N", 0.8333, 0.5, 0.2165], ["N", 0.0, 0.8333, 0.2165], ["N", 1.0, 0.3333, 0.2165], ["H", 0.3333, 1.0, 0.2366], ["H", 0.1667, 0.1667, 0.2366], ["H", 0.3333, 0.5, 0.2366], ["H", 0.5, 0.8333, 0.2366], ["H", 0.6667, 0.6667, 0.2366], ["H", 0.6667, 0.1667, 0.2366], ["H", 0.8333, 0.5, 0.2366], ["H", 0.0, 0.8333, 0.2366], ["H", 1.0, 0.3333, 0.2366], ["O", 0.5941, 0.4225, 0.8828], ["Nb", 0.1731, 0.7006, 0.9397], ["O", 0.4705, 0.6608, 0.923], ["O", 0.5045, 0.1623, 0.6362], ["Nb", 0.33, 0.4962, 0.9423], ["O", 0.566, 0.8061, 0.7833], ["O", 0.0276, 0.9958, 0.9106], ["Nb", 0.5683, 0.8837, 0.8151], ["O", 0.5897, 0.8144, 0.7302], ["O", 0.4969, 0.5268, 0.5874], ["O", 0.9117, 0.1828, 0.7125], ["O", 0.6746, 0.5168, 0.6291], ["Nb", 0.227, 0.8799, 0.8419], ["O", 0.8518, 0.6881, 0.9636], ["O", 0.7673, 0.204, 0.8685], ["O", 0.4561, 0.533, 0.7677], ["O", 0.7962, 0.8255, 0.627], ["Nb", 0.8346, 0.1308, 0.8419], ["O", 0.6917, 0.3491, 0.7266], ["O", 0.7981, 0.6477, 0.5869], ["O", 0.3492, 0.8259, 0.9254], ["O", 0.8627, 0.2302, 0.9649], ["Nb", 0.6645, 0.6612, 0.612], ["Nb", 0.5291, 0.8383, 0.9375], ["O", 0.3592, 0.1584, 0.9624], ["O", 0.3068, 0.8032, 0.8674], ["O", 0.9993, 0.6544, 0.6291], ["Nb", 0.1811, 0.1255, 0.8327], ["O", 0.495, 0.3085, 0.6831], ["O", 0.7973, 0.9653, 0.8151], ["O", 0.7962, 0.3694, 0.6355], ["Nb", 0.8717, 0.0112, 0.9058], ["O", 0.0618, 1.0, 0.8028], ["O", 0.2831, 0.275, 0.8049], ["O", 0.9724, 0.4548, 0.6955], ["O", 0.491, 0.9816, 0.5877], ["Nb", 0.1545, 0.6751, 0.6128], ["O", 0.8597, 0.3887, 0.9169], ["O", 0.7992, 0.8108, 0.7691], ["O", 0.9657, 0.9869, 0.5864], ["O", 0.0019, 0.5398, 0.5868], ["Hf", 0.7246, 0.3334, 0.8883], ["O", 0.1639, 0.5185, 0.9246], ["O", 0.0146, 0.04, 0.7486], ["O", 0.3134, 0.0362, 0.8218], ["O", 0.3153, 0.2594, 0.8594], ["O", 0.3334, 0.6702, 0.5875], ["Nb", 0.4182, 0.4036, 0.8823], ["Nb", 0.6138, 0.7144, 0.7527], ["O", 0.3509, 0.1565, 0.5856], ["Nb", 0.6321, 0.2966, 0.6588], ["O", 0.1995, 0.3232, 0.7351], ["Nb", 0.9559, 0.3501, 0.782], ["Nb", 0.9781, 0.3534, 0.9391], ["O", 0.556, 0.2, 0.912], ["O", 0.0237, 0.5234, 0.9631], ["O", 0.6347, 0.838, 0.9657], ["O", 0.713, 0.3639, 0.585], ["Nb", 0.5074, 0.8484, 0.6119], ["O", 0.6692, 0.9684, 0.9168], ["Nb", 0.1628, 0.1657, 0.6503], ["Hf", 0.3151, 0.4863, 0.6099], ["O", 0.8329, 0.1374, 0.5873], ["Nb", 0.843, 0.3138, 0.7111], ["O", 0.0102, 0.9734, 0.9635], ["Nb", 0.3497, 0.6728, 0.8509], ["Nb", 0.3152, 0.4454, 0.7917], ["O", 0.3408, 0.8363, 0.6281], ["Nb", 0.6287, 0.445, 0.7069], ["O", 0.5544, 0.7858, 0.8458], ["O", 0.15, 0.5425, 0.8462], ["O", 0.5027, 0.6756, 0.6264], ["O", 0.8487, 0.4766, 0.8591], ["O", 0.0412, 0.1625, 0.8392], ["O", 0.3916, 0.5523, 0.8719], ["O", 0.2105, 0.0425, 0.6365], ["O", 0.1857, 0.5424, 0.6282], ["O", 0.4513, 0.4855, 0.9655], ["O", 0.663, 0.9738, 0.6286], ["Nb", 0.0705, 0.1695, 0.7213], ["O", 0.3687, 0.8098, 0.8202], ["O", 0.7485, 0.4977, 0.6799], ["O", 0.3365, 0.3692, 0.9154], ["O", 0.9301, 0.3109, 0.8245], ["O", 0.9148, 0.4859, 0.7979], ["O", 0.5182, 0.0093, 0.963], ["O", 0.9586, 0.2021, 0.9173], ["O", 0.6563, 0.0757, 0.8237], ["O", 0.2883, 0.3428, 0.6389], ["O", 0.3666, 0.5607, 0.8193], ["Nb", 0.9474, 0.8294, 0.9386], ["O", 0.1863, 0.3526, 0.5857], ["O", 0.9078, 0.3644, 0.7487], ["O", 0.6586, 0.8358, 0.5868], ["O", 0.1812, 0.8166, 0.9668], ["O", 0.9086, 0.1605, 0.7795], ["O", 0.6515, 0.3176, 0.9648], ["O", 0.3318, 0.6623, 0.964], ["O", 0.0676, 0.7204, 0.8285], ["O", 0.989, 0.1227, 0.6359], ["O", 0.14, 0.1427, 0.6871], ["Hf", 0.3481, 0.0294, 0.6109], ["O", 0.8406, 0.0107, 0.8701], ["Nb", 0.5156, 0.1666, 0.9476], ["Nb", 0.9785, 0.5198, 0.8335], ["Nb", 0.9156, 0.9871, 0.784], ["O", 0.6342, 0.5903, 0.7271], ["O", 0.6974, 0.2159, 0.6817], ["O", 0.1492, 0.4473, 0.7816], ["O", 0.1945, 0.844, 0.5887], ["Nb", 0.8257, 0.4957, 0.6092], ["O", 0.16, 0.3613, 0.9625], ["Nb", 0.8523, 0.0138, 0.6093], ["O", 0.0463, 0.7394, 0.9216], ["O", 0.1347, 0.9663, 0.8571], ["O", 0.7903, 0.8188, 0.9226]]}, "structure_after_r2scan": {"lattice_angstrom": [[9.567, 5.524, 0.0], [-9.567, 5.524, 0.0], [0.0, 0.0, 50.935]], "sites_fractional": [["Ga", 0.0009, 0.5034, 0.5503], ["Ga", 0.1708, 0.8364, 0.5521], ["Ga", 0.9987, 0.9996, 0.5508], ["Ga", 0.1671, 0.3341, 0.5508], ["Ga", 0.3336, 0.6668, 0.5507], ["Ga", 0.3351, 0.1679, 0.5509], ["Ga", 0.4992, 0.5021, 0.5512], ["Ga", 0.666, 0.8345, 0.5498], ["Ga", 0.4995, 0.9997, 0.5509], ["Ga", 0.6697, 0.3357, 0.5501], ["Ga", 0.8316, 0.6667, 0.5503], ["Ga", 0.8331, 0.165, 0.5519], ["N", 0.1683, 0.6693, 0.5385], ["N", 0.3346, 0.0007, 0.5381], ["N", 0.1665, 0.1661, 0.5388], ["N", 0.3338, 0.5013, 0.5378], ["N", 0.4994, 0.8338, 0.5381], ["N", 0.5023, 0.3366, 0.5389], ["N", 0.6663, 0.6679, 0.5381], ["N", 0.8331, 0.0002, 0.5378], ["N", 0.6673, 0.1665, 0.539], ["N", 0.8354, 0.5032, 0.5375], ["N", 0.0019, 0.8332, 0.5394], ["N", 0.9982, 0.3339, 0.5392], ["Ga", 0.1672, 0.6675, 0.5001], ["Ga", 0.3334, 0.9998, 0.5], ["Ga", 0.1667, 0.1666, 0.5002], ["Ga", 0.3336, 0.5004, 0.4999], ["Ga", 0.4997, 0.8333, 0.4999], ["Ga", 0.5002, 0.334, 0.5002], ["Ga", 0.6664, 0.6666, 0.4998], ["Ga", 0.8334, 0.0002, 0.4998], ["Ga", 0.6668, 0.1663, 0.5003], ["Ga", 0.8339, 0.5007, 0.4996], ["Ga", 0.0007, 0.8333, 0.5004], ["Ga", 0.9996, 0.3332, 0.5003], ["N", 0.0, 0.5, 0.4873], ["N", 0.1667, 0.8333, 0.4873], ["N", 0.0, 0.0, 0.4873], ["N", 0.1667, 0.3333, 0.4873], ["N", 0.3333, 0.6667, 0.4873], ["N", 0.3333, 0.1667, 0.4873], ["N", 0.5, 0.5, 0.4873], ["N", 0.6667, 0.8333, 0.4873], ["N", 0.5, 0.0, 0.4873], ["N", 0.6667, 0.3333, 0.4873], ["N", 0.8333, 0.6667, 0.4873], ["N", 0.8333, 0.1667, 0.4873], ["Ga", 0.0, 0.5, 0.4489], ["Ga", 0.1667, 0.8333, 0.4489], ["Ga", 0.0, 0.0, 0.4489], ["Ga", 0.1667, 0.3333, 0.4489], ["Ga", 0.3333, 0.6667, 0.4489], ["Ga", 0.3333, 0.1667, 0.4489], ["Ga", 0.5, 0.5, 0.4489], ["Ga", 0.6667, 0.8333, 0.4489], ["Ga", 0.5, 0.0, 0.4489], ["Ga", 0.6667, 0.3333, 0.4489], ["Ga", 0.8333, 0.6667, 0.4489], ["Ga", 0.8333, 0.1667, 0.4489], ["N", 0.1667, 0.6667, 0.4363], ["N", 0.3333, 1.0, 0.4363], ["N", 0.1667, 0.1667, 0.4363], ["N", 0.3333, 0.5, 0.4363], ["N", 0.5, 0.8333, 0.4363], ["N", 0.5, 0.3333, 0.4363], ["N", 0.6667, 0.6667, 0.4363], ["N", 0.8333, 1.0, 0.4363], ["N", 0.6667, 0.1667, 0.4363], ["N", 0.8333, 0.5, 0.4363], ["N", 0.0, 0.8333, 0.4363], ["N", 1.0, 0.3333, 0.4363], ["Ga", 0.1667, 0.6667, 0.3979], ["Ga", 0.3333, 1.0, 0.3979], ["Ga", 0.1667, 0.1667, 0.3979], ["Ga", 0.3333, 0.5, 0.3979], ["Ga", 0.5, 0.8333, 0.3979], ["Ga", 0.5, 0.3333, 0.3979], ["Ga", 0.6667, 0.6667, 0.3979], ["Ga", 0.8333, 1.0, 0.3979], ["Ga", 0.6667, 0.1667, 0.3979], ["Ga", 0.8333, 0.5, 0.3979], ["Ga", 0.0, 0.8333, 0.3979], ["Ga", 1.0, 0.3333, 0.3979], ["N", 0.0, 0.5, 0.3853], ["N", 0.1667, 0.8333, 0.3853], ["N", 0.0, 0.0, 0.3853], ["N", 0.1667, 0.3333, 0.3853], ["N", 0.3333, 0.6667, 0.3853], ["N", 0.3333, 0.1667, 0.3853], ["N", 0.5, 0.5, 0.3853], ["N", 0.6667, 0.8333, 0.3853], ["N", 0.5, 0.0, 0.3853], ["N", 0.6667, 0.3333, 0.3853], ["N", 0.8333, 0.6667, 0.3853], ["N", 0.8333, 0.1667, 0.3853], ["Ga", 0.0, 0.5, 0.3469], ["Ga", 0.1667, 0.8333, 0.3469], ["Ga", 0.0, 0.0, 0.3469], ["Ga", 0.1667, 0.3333, 0.3469], ["Ga", 0.3333, 0.6667, 0.3469], ["Ga", 0.3333, 0.1667, 0.3469], ["Ga", 0.5, 0.5, 0.3469], ["Ga", 0.6667, 0.8333, 0.3469], ["Ga", 0.5, 0.0, 0.3469], ["Ga", 0.6667, 0.3333, 0.3469], ["Ga", 0.8333, 0.6667, 0.3469], ["Ga", 0.8333, 0.1667, 0.3469], ["N", 0.1667, 0.6667, 0.3343], ["N", 0.3333, 1.0, 0.3343], ["N", 0.1667, 0.1667, 0.3343], ["N", 0.3333, 0.5, 0.3343], ["N", 0.5, 0.8333, 0.3343], ["N", 0.5, 0.3333, 0.3343], ["N", 0.6667, 0.6667, 0.3343], ["N", 0.8333, 1.0, 0.3343], ["N", 0.6667, 0.1667, 0.3343], ["N", 0.8333, 0.5, 0.3343], ["N", 0.0, 0.8333, 0.3343], ["N", 1.0, 0.3333, 0.3343], ["H", 0.3333, 1.0, 0.3143], ["H", 0.1667, 0.1667, 0.3143], ["H", 0.3333, 0.5, 0.3143], ["H", 0.5, 0.8333, 0.3143], ["H", 0.6667, 0.6667, 0.3143], ["H", 0.6667, 0.1667, 0.3143], ["H", 0.8333, 0.5, 0.3143], ["H", 0.0, 0.8333, 0.3143], ["H", 1.0, 0.3333, 0.3143], ["Ga", 0.0021, 0.5017, 0.9992], ["Ga", 0.1665, 0.8305, 0.0016], ["Ga", 0.0005, 0.9954, 0.9988], ["Ga", 0.1645, 0.3342, 0.9987], ["Ga", 0.3314, 0.6638, 0.0002], ["Ga", 0.3335, 0.165, 0.9987], ["Ga", 0.4959, 0.4982, 0.0002], ["Ga", 0.6635, 0.8317, 0.0004], ["Ga", 0.5004, 0.9962, 0.0008], ["Ga", 0.6669, 0.3325, 0.0009], ["Ga", 0.8341, 0.6663, 0.9996], ["Ga", 0.8358, 0.1709, 0.9999], ["N", 0.1667, 0.6642, 0.0134], ["N", 0.3346, 0.0002, 0.0124], ["N", 0.1669, 0.1666, 0.0107], ["N", 0.3303, 0.4977, 0.013], ["N", 0.4968, 0.8308, 0.0133], ["N", 0.4989, 0.3325, 0.0122], ["N", 0.6655, 0.6646, 0.0119], ["N", 0.8345, 0.0007, 0.0112], ["N", 0.6666, 0.1648, 0.0128], ["N", 0.8336, 0.4991, 0.012], ["N", 0.9999, 0.8316, 0.0133], ["N", 0.0016, 0.3355, 0.0129], ["Ga", 0.1667, 0.6658, 0.0511], ["Ga", 0.3337, 0.0004, 0.0508], ["Ga", 0.1668, 0.1671, 0.05], ["Ga", 0.3324, 0.4996, 0.0509], ["Ga", 0.499, 0.8328, 0.0512], ["Ga", 0.4995, 0.3332, 0.0507], ["Ga", 0.6666, 0.6662, 0.0506], ["Ga", 0.8339, 0.0005, 0.0503], ["Ga", 0.6669, 0.1663, 0.051], ["Ga", 0.8341, 0.5003, 0.0506], ["Ga", 0.9998, 0.8332, 0.0511], ["Ga", 0.0009, 0.3343, 0.0508], ["N", 0.0, 0.5, 0.0636], ["N", 0.1667, 0.8333, 0.0636], ["N", 0.0, 0.0, 0.0636], ["N", 0.1667, 0.3333, 0.0636], ["N", 0.3333, 0.6667, 0.0636], ["N", 0.3333, 0.1667, 0.0636], ["N", 0.5, 0.5, 0.0636], ["N", 0.6667, 0.8333, 0.0636], ["N", 0.5, 0.0, 0.0636], ["N", 0.6667, 0.3333, 0.0636], ["N", 0.8333, 0.6667, 0.0636], ["N", 0.8333, 0.1667, 0.0636], ["Ga", 0.0, 0.5, 0.102], ["Ga", 0.1667, 0.8333, 0.102], ["Ga", 0.0, 0.0, 0.102], ["Ga", 0.1667, 0.3333, 0.102], ["Ga", 0.3333, 0.6667, 0.102], ["Ga", 0.3333, 0.1667, 0.102], ["Ga", 0.5, 0.5, 0.102], ["Ga", 0.6667, 0.8333, 0.102], ["Ga", 0.5, 0.0, 0.102], ["Ga", 0.6667, 0.3333, 0.102], ["Ga", 0.8333, 0.6667, 0.102], ["Ga", 0.8333, 0.1667, 0.102], ["N", 0.1667, 0.6667, 0.1145], ["N", 0.3333, 1.0, 0.1145], ["N", 0.1667, 0.1667, 0.1145], ["N", 0.3333, 0.5, 0.1145], ["N", 0.5, 0.8333, 0.1145], ["N", 0.5, 0.3333, 0.1145], ["N", 0.6667, 0.6667, 0.1145], ["N", 0.8333, 1.0, 0.1145], ["N", 0.6667, 0.1667, 0.1145], ["N", 0.8333, 0.5, 0.1145], ["N", 0.0, 0.8333, 0.1145], ["N", 1.0, 0.3333, 0.1145], ["Ga", 0.1667, 0.6667, 0.153], ["Ga", 0.3333, 1.0, 0.153], ["Ga", 0.1667, 0.1667, 0.153], ["Ga", 0.3333, 0.5, 0.153], ["Ga", 0.5, 0.8333, 0.153], ["Ga", 0.5, 0.3333, 0.153], ["Ga", 0.6667, 0.6667, 0.153], ["Ga", 0.8333, 1.0, 0.153], ["Ga", 0.6667, 0.1667, 0.153], ["Ga", 0.8333, 0.5, 0.153], ["Ga", 0.0, 0.8333, 0.153], ["Ga", 1.0, 0.3333, 0.153], ["N", 0.0, 0.5, 0.1655], ["N", 0.1667, 0.8333, 0.1655], ["N", 0.0, 0.0, 0.1655], ["N", 0.1667, 0.3333, 0.1655], ["N", 0.3333, 0.6667, 0.1655], ["N", 0.3333, 0.1667, 0.1655], ["N", 0.5, 0.5, 0.1655], ["N", 0.6667, 0.8333, 0.1655], ["N", 0.5, 0.0, 0.1655], ["N", 0.6667, 0.3333, 0.1655], ["N", 0.8333, 0.6667, 0.1655], ["N", 0.8333, 0.1667, 0.1655], ["Ga", 0.0, 0.5, 0.204], ["Ga", 0.1667, 0.8333, 0.204], ["Ga", 0.0, 0.0, 0.204], ["Ga", 0.1667, 0.3333, 0.204], ["Ga", 0.3333, 0.6667, 0.204], ["Ga", 0.3333, 0.1667, 0.204], ["Ga", 0.5, 0.5, 0.204], ["Ga", 0.6667, 0.8333, 0.204], ["Ga", 0.5, 0.0, 0.204], ["Ga", 0.6667, 0.3333, 0.204], ["Ga", 0.8333, 0.6667, 0.204], ["Ga", 0.8333, 0.1667, 0.204], ["N", 0.1667, 0.6667, 0.2165], ["N", 0.3333, 1.0, 0.2165], ["N", 0.1667, 0.1667, 0.2165], ["N", 0.3333, 0.5, 0.2165], ["N", 0.5, 0.8333, 0.2165], ["N", 0.5, 0.3333, 0.2165], ["N", 0.6667, 0.6667, 0.2165], ["N", 0.8333, 1.0, 0.2165], ["N", 0.6667, 0.1667, 0.2165], ["N", 0.8333, 0.5, 0.2165], ["N", 0.0, 0.8333, 0.2165], ["N", 1.0, 0.3333, 0.2165], ["H", 0.3333, 1.0, 0.2366], ["H", 0.1667, 0.1667, 0.2366], ["H", 0.3333, 0.5, 0.2366], ["H", 0.5, 0.8333, 0.2366], ["H", 0.6667, 0.6667, 0.2366], ["H", 0.6667, 0.1667, 0.2366], ["H", 0.8333, 0.5, 0.2366], ["H", 0.0, 0.8333, 0.2366], ["H", 1.0, 0.3333, 0.2366], ["O", 0.5811, 0.4035, 0.8818], ["Nb", 0.1681, 0.6911, 0.9395], ["O", 0.4645, 0.6531, 0.9222], ["O", 0.5145, 0.155, 0.6352], ["Nb", 0.3268, 0.4888, 0.9413], ["O", 0.5596, 0.8131, 0.7778], ["O", 0.024, 0.9833, 0.91], ["Nb", 0.5513, 0.8682, 0.8113], ["O", 0.5843, 0.8126, 0.7256], ["O", 0.4966, 0.5252, 0.5875], ["O", 0.9164, 0.1863, 0.7172], ["O", 0.6782, 0.5184, 0.629], ["Nb", 0.2228, 0.8662, 0.8388], ["O", 0.85, 0.6808, 0.9639], ["O", 0.7673, 0.1916, 0.8686], ["O", 0.4371, 0.5334, 0.7649], ["O", 0.7964, 0.824, 0.6267], ["Nb", 0.8241, 0.107, 0.8422], ["O", 0.6526, 0.3306, 0.7261], ["O", 0.7991, 0.6467, 0.5867], ["O", 0.3442, 0.8191, 0.9254], ["O", 0.86, 0.2223, 0.9649], ["Nb", 0.6643, 0.659, 0.6117], ["Nb", 0.5232, 0.83, 0.9375], ["O", 0.3572, 0.1534, 0.9623], ["O", 0.3018, 0.7809, 0.8619], ["O", 0.0019, 0.655, 0.6284], ["Nb", 0.1777, 0.1131, 0.8296], ["O", 0.4901, 0.3008, 0.679], ["O", 0.7854, 0.9467, 0.8126], ["O", 0.8018, 0.371, 0.6356], ["Nb", 0.8683, 0.9985, 0.906], ["O", 0.0488, 0.971, 0.8013], ["O", 0.2609, 0.2627, 0.8011], ["O", 0.9422, 0.4481, 0.7111], ["O", 0.4929, 0.9807, 0.5876], ["Nb", 0.1586, 0.6757, 0.6125], ["O", 0.8542, 0.3745, 0.9167], ["O", 0.7823, 0.7945, 0.7658], ["O", 0.9681, 0.9851, 0.5867], ["O", 0.0039, 0.5389, 0.5866], ["Hf", 0.7183, 0.3174, 0.8881], ["O", 0.1594, 0.5097, 0.9244], ["O", 0.0053, 0.0135, 0.7455], ["O", 0.3013, 0.0231, 0.8176], ["O", 0.306, 0.2428, 0.8569], ["O", 0.3316, 0.6689, 0.5875], ["Nb", 0.4083, 0.3878, 0.88], ["Nb", 0.5998, 0.7105, 0.7489], ["O", 0.3511, 0.1554, 0.5861], ["Nb", 0.6381, 0.2874, 0.6587], ["O", 0.2001, 0.3042, 0.7452], ["Nb", 0.9254, 0.3207, 0.7836], ["Nb", 0.9746, 0.3427, 0.939], ["O", 0.5508, 0.1864, 0.9117], ["O", 0.0209, 0.515, 0.963], ["O", 0.6275, 0.8261, 0.9656], ["O", 0.7148, 0.3626, 0.5852], ["Nb", 0.5111, 0.849, 0.6116], ["O", 0.6655, 0.9585, 0.917], ["Nb", 0.1674, 0.1692, 0.6525], ["Hf", 0.3145, 0.4851, 0.6103], ["O", 0.8357, 0.1357, 0.5877], ["Nb", 0.8077, 0.2858, 0.7175], ["O", 0.0077, 0.9678, 0.9634], ["Nb", 0.3301, 0.6391, 0.8443], ["Nb", 0.2758, 0.4164, 0.7824], ["O", 0.3427, 0.8355, 0.6279], ["Nb", 0.6136, 0.437, 0.7042], ["O", 0.5366, 0.7467, 0.8375], ["O", 0.1271, 0.5142, 0.8468], ["O", 0.5027, 0.6744, 0.6263], ["O", 0.8349, 0.4612, 0.859], ["O", 0.0282, 0.1359, 0.8373], ["O", 0.3849, 0.5347, 0.8671], ["O", 0.2212, 0.0502, 0.6388], ["O", 0.1864, 0.5422, 0.6285], ["O", 0.448, 0.4802, 0.9649], ["O", 0.6657, 0.9734, 0.6287], ["Nb", 0.07, 0.1658, 0.7249], ["O", 0.3561, 0.7983, 0.8152], ["O", 0.7477, 0.4864, 0.6797], ["O", 0.331, 0.3656, 0.9136], ["O", 0.9139, 0.2877, 0.8233], ["O", 0.8962, 0.4674, 0.7984], ["O", 0.5138, 0.0014, 0.9632], ["O", 0.9551, 0.1894, 0.9176], ["O", 0.6441, 0.0522, 0.8257], ["O", 0.2872, 0.3445, 0.6398], ["O", 0.3118, 0.5322, 0.812], ["Nb", 0.9476, 0.8212, 0.9391], ["O", 0.186, 0.3528, 0.586], ["O", 0.8014, 0.2709, 0.7561], ["O", 0.6577, 0.8341, 0.5866], ["O", 0.1703, 0.8084, 0.9663], ["O", 0.9353, 0.1517, 0.7797], ["O", 0.6495, 0.3084, 0.9646], ["O", 0.3278, 0.656, 0.9637], ["O", 0.0577, 0.704, 0.8279], ["O", 0.9945, 0.1187, 0.6367], ["O", 0.1427, 0.1587, 0.6896], ["Hf", 0.3491, 0.0292, 0.6115], ["O", 0.8288, 0.9887, 0.8699], ["Nb", 0.5119, 0.1584, 0.9474], ["Nb", 0.9646, 0.5056, 0.8334], ["Nb", 0.904, 0.9642, 0.7835], ["O", 0.6104, 0.5804, 0.7232], ["O", 0.6969, 0.2069, 0.683], ["O", 0.1109, 0.4363, 0.7753], ["O", 0.1968, 0.8448, 0.5886], ["Nb", 0.8291, 0.4963, 0.609], ["O", 0.1574, 0.3534, 0.9621], ["Nb", 0.8566, 0.0133, 0.6098], ["O", 0.0401, 0.7255, 0.9213], ["O", 0.1373, 0.9556, 0.855], ["O", 0.789, 0.812, 0.9238]]}, "definitions": "The barrier for holes is the channel's valence edge less the insulator's, and that for electrons is the insulator's conduction edge less the channel's. By our own rule, the glass's valence edge passes over one filled level for every 20 anions, which in oxides usually puts it 0.2 to 0.7 eV under the highest, and with nitrogen can put it further. Its conduction edge passes over up to as many empty levels that are spread over fewer than ten atoms.", "run_times": ["r²SCAN and HSE06 on the channel's crystal (4 atoms): 11 s on 16 vCPUs (Intel Xeon).", "melt, quench and vibrations of the glass with PET-MAD, 6 runs (100 atoms): 1,700 to 2,120 s each on 4 vCPUs (AMD EPYC).", "r²SCAN relaxation of the glass in the DFT code, 6 runs (100 atoms): 446 to 1,122 s each on 16 vCPUs (AMD EPYC, Intel Xeon).", "levels of the glass in the DFT code, once with HSE06 and twice with dielectric-dependent PBE0, 6 runs (100 atoms): 338 to 763 s each on 16 vCPUs (AMD EPYC, Intel Xeon).", "melt and quench of the insulator on the channel with PET-MAD, 10 runs (284 atoms): 696 to 1,613 s each on 16 vCPUs (AMD EPYC, Intel Xeon).", "r²SCAN relaxation of the stack in the DFT code, 10 runs (374 atoms): 501 to 813 s each on 16 vCPUs (AMD EPYC, Intel Xeon)."]}